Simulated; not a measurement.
{"material": "amorphous SiO₂/largely crystalline HfO₂ with an oxide layer of 75% Ce and 25% Ac", "family": "dipole layers between amorphous silica and largely crystalline hafnia", "design": {"dopant": "Ac", "codopant": "Ce", "share": 75}, "added_cations_1e14_per_cm2": {"Ac": 1.81, "Ce": 5.44}, "method": "Learned potentials made this structure. NEP89 quenched the two films, and PET-MAD relaxed them, and then, with every mass set to 25 u, melted the middle of the stack at 5000 K, held it at 3200 K for 4.5 ps, cooled it to 1400 K in 9 ps and then to 100 K, and relaxed it. r²SCAN at 500 eV (PAW, Γ point, dipole correction) then relaxed it for up to 12 steps, towards 0.12 eV/Å. Atoms tagged 0 stayed where the potentials put them, and those tagged 2 moved as one body. The undoped stacks' and crystalline oxides' values were calculated beforehand in the DFT code, with the same PAW files. A threshold shift is the vacuum step of a blank, which is the same stack with a layer of HfO₂, less this stack's.", "check_against_measurements": "This method missed its check: for six elements, differences between mean shifts were 0.32 V off, where 0.25 was allowed and predicting no change gives 0.44. That supports a large change's direction, and not its size. The other quantities are unchecked. No measured shift was compared for Ac. No measured shift was compared for Ce.", "limits": "There is no silicon channel, gate metal or fixed charge, and the layer was put at the interface by hand. The potentials have no explicit long-range electrostatics. PET-MAD's energies favour large dipoles more than r²SCAN's do, so it probably exaggerates differences between layers. The slab's free faces can set its gap. The melt's height is fixed by an assumed volume for each oxide, which the added thickness mostly repeats.", "note": "This is one small glass. Its step scatters from glass to glass by 0.6 to 1.2 V, depending on the layer, so only the mean of many is a prediction. A state's shares are as the DFT code divides it among the atoms, and another division would give other shares.", "zero_of_the_shifts": "The blank only adds HfO₂ to HfO₂, which should shift nothing, yet its vacuum step lies 0.26 ± 0.05 V from that of the stack with no layer, for an unknown cause. So the zero of these shifts is unsure by about that much, and those from the blank were mostly more negative than the measured ones.", "threshold_shift_of_all_cells_V": {"mean": -0.595, "standard_error": 0.069, "cells": 121, "mean_from_the_stack_with_no_layer": -0.328}, "r2SCAN": {"vacuum_step_hafnia_less_silica_eV": -1.031, "slab_gap_eV": 1.183, "highest_filled_state_shares": {"O": 0.95, "Si": 0.0, "Hf": 0.05, "Ce": 0.0, "Ac": 0.0}, "lowest_empty_state_shares": {"O": 0.03, "Si": 0.0, "Hf": 0.0, "Ce": 0.96, "Ac": 0.0}, "threshold_shift_V": -0.392, "largest_force_left_eV_per_angstrom": 0.474, "dopants": {"Ac": {"effective_coordination_number": 5.91, "oxygen_bond_angstrom": 2.546, "share_of_its_oxygens_on_Si": 0.62, "share_of_its_oxygens_on_Hf": 0.38}, "Ce": {"effective_coordination_number": 4.43, "oxygen_bond_angstrom": 2.201, "share_of_its_oxygens_on_Si": 0.58, "share_of_its_oxygens_on_Hf": 0.33}}, "Si_O_Si_bridges": 37, "oxygens_on_one_Si": 22, "O_O_bonds": 0}, "structure_from_the_learned_potentials": {"cell_angstrom": [10.5, 10.5, 30.0], "elements": "O O Si O O O O O O Si Si O Si Si Si O O O Si O O O Si O O O Si Si O O Si O O O Si O Si O O Si O O O O O Si O Si O Si Si O O Si Si Si O O O O O Si O O O O Si Si O O O O Hf Hf O Hf O O Hf O Hf O O Hf Hf O Hf O Hf O O O O O O Hf O O O O O Hf O Hf O O Hf Hf O O Hf O O O O O O O O O Hf O O O O Hf O O Hf Hf Hf O O Hf O Hf Hf O O O O O Hf O O O O O Ce O Ce O O Ce Ce O O O Ce Ac O Ac O O O Ce O", "tags": "10000100011111010100010000011110100100011101110110011100100100010010101011121212111122212122221111112211112121212221212212112212111122222222112211111111111111111111111", "positions_angstrom": [[5.445, 4.307, 10.487], [2.27, 1.735, 8.674], [4.449, 5.534, 6.476], [8.019, 7.15, 5.484], [8.524, 3.012, 6.708], [1.03, 4.113, 10.594], [5.318, 6.712, 5.735], [0.569, 9.319, 8.924], [6.514, 10.289, 7.974], [2.644, 0.74, 9.915], [7.79, 5.576, 13.644], [5.77, 8.548, 9.941], [1.853, 3.921, 13.768], [3.802, 2.043, 12.29], [6.81, 8.898, 8.791], [0.971, 5.248, 13.327], [5.598, 1.404, 6.111], [8.333, 9.071, 9.419], [6.651, 0.181, 6.376], [6.735, 7.722, 7.681], [9.37, 0.597, 8.127], [5.374, 2.588, 12.479], [8.494, 4.187, 7.821], [1.124, 5.967, 8.599], [9.398, 8.479, 7.175], [2.342, 7.92, 7.453], [1.857, 1.486, 7.086], [0.026, 6.392, 12.566], [3.826, 1.438, 10.776], [9.889, 3.4, 19.664], [10.449, 2.894, 18.142], [7.057, 4.287, 8.521], [0.802, 2.884, 14.455], [2.818, 5.676, 6.382], [5.484, 4.293, 8.866], [2.72, 3.237, 12.564], [4.62, 2.615, 6.609], [8.17, 0.663, 5.939], [8.886, 5.684, 7.405], [6.216, 8.171, 14.326], [7.575, 3.631, 18.321], [7.81, 3.028, 11.246], [1.88, 10.378, 6.854], [5.507, 8.38, 12.882], [2.763, 8.773, 11.832], [1.461, 5.638, 10.165], [4.791, 5.529, 8.071], [4.626, 8.659, 16.616], [6.957, 9.502, 14.937], [1.972, 9.331, 8.087], [1.638, 6.504, 7.133], [7.264, 6.994, 14.239], [8.312, 4.743, 14.901], [6.402, 3.668, 11.694], [9.27, 1.555, 6.804], [6.573, 7.714, 6.062], [4.97, 7.712, 15.324], [0.367, 1.914, 6.527], [4.869, 4.063, 5.876], [10.033, 1.516, 12.637], [4.868, 2.918, 8.21], [9.285, 6.987, 6.522], [3.149, 9.836, 9.079], [2.159, 9.081, 14.814], [9.59, 3.572, 8.849], [6.321, 9.27, 5.589], [10.14, 1.74, 14.238], [9.541, 9.507, 8.431], [1.358, 0.631, 10.893], [3.066, 2.214, 6.289], [2.98, 6.085, 10.535], [0.346, 6.641, 6.131], [4.829, 4.481, 20.363], [8.227, 4.613, 20.195], [8.21, 0.777, 18.96], [3.057, 0.831, 22.979], [9.9, 3.907, 17.012], [8.307, 9.923, 22.5], [6.465, 7.29, 19.166], [6.556, 7.518, 24.514], [3.15, 1.852, 19.077], [8.71, 1.938, 14.982], [2.934, 5.742, 17.166], [8.026, 3.392, 16.317], [10.057, 6.079, 22.99], [3.053, 4.705, 24.464], [8.31, 3.414, 24.087], [1.85, 0.288, 18.638], [4.808, 8.666, 24.084], [4.884, 0.661, 18.918], [1.308, 7.195, 22.698], [4.806, 1.949, 22.694], [4.807, 7.197, 22.696], [3.055, 9.955, 24.447], [10.105, 0.617, 20.875], [10.104, 7.338, 19.005], [10.226, 1.394, 17.499], [4.982, 5.799, 18.749], [5.876, 8.449, 17.612], [3.062, 3.269, 20.571], [10.055, 7.517, 24.513], [3.057, 6.078, 22.99], [4.406, 8.1, 19.8], [1.247, 4.496, 20.31], [6.574, 0.682, 20.869], [5.945, 3.511, 15.747], [6.556, 6.081, 22.987], [6.561, 1.945, 19.03], [10.061, 2.264, 24.507], [4.761, 3.177, 18.676], [8.307, 8.669, 24.085], [3.143, 1.971, 16.891], [8.312, 4.673, 22.507], [1.311, 1.949, 22.688], [1.302, 9.92, 22.5], [6.564, 3.339, 20.573], [6.559, 9.961, 24.456], [8.379, 8.783, 18.551], [4.812, 9.922, 22.501], [10.062, 4.707, 24.465], [4.958, 9.859, 20.45], [3.057, 2.261, 24.514], [6.502, 5.872, 20.834], [9.959, 8.628, 20.546], [4.802, 4.671, 22.508], [4.806, 3.414, 24.089], [3.154, 8.29, 17.238], [6.557, 4.708, 24.458], [3.019, 6.907, 18.901], [8.374, 9.905, 20.398], [1.181, 9.925, 20.403], [3.021, 5.787, 20.719], [8.306, 7.198, 22.696], [10.059, 0.83, 22.98], [6.557, 2.267, 24.51], [1.307, 8.664, 24.085], [6.557, 0.832, 22.982], [3.059, 7.515, 24.516], [10.056, 9.959, 24.455], [8.308, 1.948, 22.694], [1.616, 8.189, 19.56], [3.071, 0.406, 20.84], [1.31, 3.413, 24.086], [1.307, 4.669, 22.505], [0.022, 8.104, 17.167], [7.058, 1.41, 16.895], [0.279, 0.354, 14.855], [6.6, 4.88, 12.765], [4.169, 4.18, 16.655], [6.709, 8.678, 20.579], [1.404, 9.817, 12.954], [1.514, 3.143, 18.615], [1.081, 5.854, 18.842], [4.366, 7.632, 11.214], [2.101, 0.127, 16.436], [0.287, 7.74, 13.417], [8.27, 6.235, 18.942], [4.38, 10.194, 16.142], [10.002, 2.641, 10.685], [1.38, 6.89, 15.64], [9.014, 5.854, 12.606], [5.74, 1.084, 14.773], [10.026, 5.698, 20.866], [2.849, 4.521, 14.87], [0.447, 6.594, 11.026], [8.644, 10.318, 17.008], [3.55, 0.911, 13.417]]}, "structure_after_r2SCAN": {"cell_angstrom": [10.5, 10.5, 30.0], "elements": "O O Si O O O O O O Si Si O Si Si Si O O O Si O O O Si O O O Si Si O O Si O O O Si O Si O O Si O O O O O Si O Si O Si Si O O Si Si Si O O O O O Si O O O O Si Si O O O O Hf Hf O Hf O O Hf O Hf O O Hf Hf O Hf O Hf O O O O O O Hf O O O O O Hf O Hf O O Hf Hf O O Hf O O O O O O O O O Hf O O O O Hf O O Hf Hf Hf O O Hf O Hf Hf O O O O O Hf O O O O O Ce O Ce O O Ce Ce O O O Ce Ac O Ac O O O Ce O", "tags": "10000100011111010100010000011110100100011101110110011100100100010010101011121212111122212122221111112211112121212221212212112212111122222222112211111111111111111111111", "positions_angstrom": [[5.444, 4.357, 10.479], [2.27, 1.735, 8.674], [4.449, 5.534, 6.476], [8.019, 7.15, 5.484], [8.524, 3.012, 6.708], [0.957, 4.295, 10.664], [5.318, 6.712, 5.735], [0.569, 9.319, 8.924], [6.514, 10.289, 7.974], [2.682, 0.756, 9.904], [7.865, 5.669, 13.58], [5.771, 8.566, 9.949], [1.818, 4.091, 13.445], [3.825, 2.145, 12.214], [6.81, 8.898, 8.791], [1.28, 5.624, 13.128], [5.598, 1.404, 6.111], [8.33, 9.069, 9.419], [6.651, 0.181, 6.376], [6.735, 7.722, 7.681], [9.37, 0.597, 8.127], [5.41, 2.662, 12.426], [8.494, 4.187, 7.821], [1.124, 5.967, 8.599], [9.398, 8.479, 7.175], [2.342, 7.92, 7.453], [1.857, 1.486, 7.086], [0.061, 6.572, 12.476], [3.886, 1.449, 10.736], [9.897, 3.38, 19.538], [10.473, 2.8, 18.052], [7.057, 4.287, 8.521], [0.427, 3.239, 13.536], [2.818, 5.676, 6.382], [5.484, 4.293, 8.866], [2.821, 3.426, 12.344], [4.62, 2.615, 6.609], [8.17, 0.663, 5.939], [8.886, 5.684, 7.405], [6.369, 8.307, 14.235], [7.568, 3.675, 18.214], [7.829, 3.118, 11.25], [1.88, 10.378, 6.854], [5.569, 8.758, 12.904], [2.767, 8.876, 11.838], [1.448, 5.784, 10.172], [4.791, 5.529, 8.071], [4.752, 8.649, 16.504], [7.158, 9.545, 14.956], [1.972, 9.331, 8.087], [1.638, 6.504, 7.133], [7.449, 7.183, 13.868], [8.187, 4.953, 14.962], [6.414, 3.753, 11.673], [9.27, 1.555, 6.804], [6.573, 7.714, 6.062], [5.194, 7.693, 15.232], [0.367, 1.914, 6.527], [4.869, 4.063, 5.876], [9.843, 1.222, 12.484], [4.868, 2.918, 8.21], [9.285, 6.987, 6.522], [3.149, 9.836, 9.079], [2.062, 9.169, 14.751], [9.59, 3.572, 8.849], [6.321, 9.27, 5.589], [10.092, 1.87, 13.955], [9.541, 9.507, 8.431], [1.412, 0.71, 10.909], [3.066, 2.214, 6.289], [2.964, 6.226, 10.547], [0.346, 6.641, 6.131], [4.862, 4.492, 20.279], [8.265, 4.618, 20.102], [8.193, 0.775, 18.863], [3.099, 0.828, 22.886], [9.927, 3.762, 16.873], [8.348, 9.92, 22.407], [6.502, 7.271, 19.088], [6.597, 7.515, 24.421], [3.188, 1.838, 19.043], [8.716, 2.08, 14.771], [3.027, 5.726, 17.032], [8.008, 3.429, 16.234], [10.098, 6.076, 22.897], [3.094, 4.702, 24.371], [8.352, 3.411, 23.994], [1.915, 0.258, 18.55], [4.85, 8.663, 23.992], [4.919, 0.66, 18.826], [1.35, 7.192, 22.605], [4.847, 1.947, 22.601], [4.849, 7.194, 22.603], [3.096, 9.952, 24.354], [10.153, 0.615, 20.76], [10.174, 7.316, 18.941], [10.262, 1.285, 17.449], [5.023, 5.818, 18.678], [5.981, 8.477, 17.536], [3.085, 3.264, 20.507], [10.097, 7.514, 24.42], [3.098, 6.075, 22.898], [4.434, 8.118, 19.698], [1.282, 4.483, 20.208], [6.612, 0.687, 20.774], [5.9, 3.457, 15.589], [6.598, 6.078, 22.894], [6.559, 1.974, 18.94], [10.102, 2.262, 24.414], [4.762, 3.189, 18.596], [8.348, 8.666, 23.992], [3.211, 1.944, 16.818], [8.353, 4.67, 22.414], [1.352, 1.946, 22.595], [1.344, 9.918, 22.407], [6.598, 3.339, 20.484], [6.601, 9.958, 24.364], [8.482, 8.799, 18.486], [4.854, 9.919, 22.408], [10.103, 4.704, 24.372], [5.008, 9.859, 20.364], [3.098, 2.258, 24.421], [6.544, 5.872, 20.742], [10.011, 8.621, 20.477], [4.844, 4.668, 22.415], [4.848, 3.411, 23.996], [3.277, 8.25, 17.097], [6.599, 4.705, 24.366], [3.08, 6.895, 18.794], [8.422, 9.914, 20.318], [1.224, 9.907, 20.32], [3.06, 5.783, 20.611], [8.347, 7.195, 22.603], [10.1, 0.827, 22.888], [6.598, 2.264, 24.417], [1.349, 8.662, 23.992], [6.598, 0.829, 22.889], [3.101, 7.512, 24.423], [10.098, 9.956, 24.362], [8.35, 1.946, 22.601], [1.662, 8.176, 19.458], [3.112, 0.415, 20.75], [1.351, 3.411, 23.993], [1.349, 4.667, 22.412], [0.089, 8.049, 17.095], [7.112, 1.458, 16.775], [0.609, 0.836, 14.688], [6.657, 4.983, 12.713], [4.117, 4.079, 16.509], [6.754, 8.684, 20.467], [1.286, 9.947, 12.883], [1.535, 3.081, 18.53], [1.152, 5.824, 18.725], [4.362, 7.78, 11.292], [2.192, 0.145, 16.358], [0.151, 7.933, 13.311], [8.319, 6.242, 18.857], [4.474, 10.157, 15.975], [9.993, 2.757, 10.758], [1.449, 6.905, 15.557], [9.189, 5.721, 12.625], [5.812, 1.102, 14.587], [10.076, 5.678, 20.756], [2.59, 4.319, 14.815], [0.402, 6.803, 10.924], [8.571, 10.28, 16.957], [3.522, 1.087, 13.379]]}, "run_times": ["melt and quench of 2 cells with the learned potential PET-MAD, 64 runs (167 atoms): 2,176 to 5,663 s each on 4 vCPUs (AMD EPYC, Intel Xeon).", "r²SCAN relaxation, 126 runs (167 atoms): 623 to 8,731 s each on 16 vCPUs (AMD EPYC, Intel Xeon).", "HSE06 single point, 4 runs (167 atoms): 1,169 to 1,828 s each on 16 vCPUs (AMD EPYC, Intel Xeon).", "r²SCAN relaxation, with no result as it passed its time limit: 21,604 s on 16 vCPUs (Intel Xeon)."]}